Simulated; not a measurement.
{"formula": "CrCl2", "space_group": "Pnnm", "property": "relaxed structure and ground state", "method": {"name": "PBE0", "program": "dft", "in_general": "The crystal is relaxed with density functional theory in a plane-wave PAW code, using PBE0, a hybrid functional with a quarter of exact exchange, with spin. DFT starts from a learned potential's guess (PET-MAD or PET-OMat) where that lies near the starting structure, and from the starting structure too where the guess goes far. A few collinear magnetic orders are tried wherever a moment survives, and the relaxation keeps the starting symmetry unless such an order lowers it. All this is at 0 K, for perfectly ordered crystals, without zero-point energy, spin–orbit coupling, a Hubbard U or long-range dispersion forces. Here r²SCAN relaxes each crystal first and searches its magnetic orders. PBE0 then relaxes it again on a coarser k-mesh, and its energy is corrected to the usual mesh by the change that r²SCAN shows between the two. In HSE06, where we tested it, that leaves an error of about 2 meV per atom in an insulator, and up to 20 in a metal. Where both functionals give a crystal no moments and a gap of over 0.15 eV, and r²SCAN shows that the coarser mesh displaces its structure, that is corrected in the same way."}, "structure": {"cell": {"a": 6.269, "b": 6.911, "c": 3.459}, "sites": [["Cr", "2a", 0, 0, 0], ["Cl", "4g", 0.2888, 0.362, 0]], "relaxed_in": "PBE0", "starting_structure": "a measured one from the Crystallography Open Database", "before_relaxation": {"space_group": "Pnnm", "cell": {"a": 5.957, "b": 6.621, "c": 3.48}, "sites": [["Cr", "2a", 0, 0, 0], ["Cl", "4g", 0.27, 0.359, 0]]}}, "values": {"volume_Å3_per_atom": 24.98, "density_g_per_cm3": 2.72, "formation_energy_eV_per_atom": -1.479, "band_gap_eV": 4.7, "least_direct_gap_eV": 4.7, "magnetic_order": "antiferromagnetic", "net_spin_moment_μB_per_formula_unit": 0.0, "largest_atomic_spin_moment_μB": 3.44}, "measured": ["Measured at an unlisted temperature: a = 5.957 Å, b = 6.621 Å and c = 3.480 Å (Tracy et al., Acta Crystallographica 14, 927, 1961; COD 2310476). The relaxed volume is 9.2% larger. In the measured cell, the relaxed fractional coordinates put every atom within 0.12 Å of its measured place."], "notes_on_the_results": {"notes": ["Relaxed CrCl₂: space group Pnnm, 6 atoms in the primitive cell, 24.98 Å³ per atom, 2.72 g/cm³", "Neighbours: Cr has 6 Cl (4 at 2.38 and 2 at 3.09 Å). Cl has 3 Cr (2 at 2.38 and 1 at 3.09 Å, the nearest two 93° apart). The shortest Cr–Cr distance is 3.46 Å.", "The strongest bonds, judged by their lengths, form chains, and the shortest contact between those is Cr–Cl at 3.09 Å.", "Formation energy: −1.479 eV per atom, from antiferromagnetic bcc Cr (space group Im-3m) and Cl₂ molecules.", "Magnetism: antiferromagnetic, with no net moment. Spins are opposed in all of the Cr–Cr pairs at 3.46 Å and in half at 4.98 Å. The spins form (111) layers 1.4 Å apart, two up and two down. The moments within atomic spheres, whose radii are about 0.4 of each atom's shortest bond and so grow with it, are Cr ±3.44 μB. r²SCAN searched the magnetic orders from 13 collinear starts, and its best with opposed spins was then relaxed in PBE0, as were parallel spins. In PBE0 it lies 9.3 meV per Cr below them. In r²SCAN itself, the best order with opposed spins lies 8.9 meV per Cr below parallel spins.", "r²SCAN had relaxed the crystal to 23.19 Å³ per atom.", "Band gap (PBE0): 4.70 eV, direct. That is in the zone of the magnetic cell, which is twice as large as the crystal's primitive cell and folds its bands. On this structure r²SCAN's gap is 1.74 eV, and its least direct gap is 1.76 eV."]}, "run_times": {"this_calculation": ["r²SCAN single point, 21 runs (spin-polarised): from 4 s (6 atoms, 60 k-points) to 13 s (24 atoms, 15 k-points, light settings) on 4 vCPUs (AMD EPYC), summing to 2.0 min.", "r²SCAN single point, 3 runs (spin-polarised): from 6 s (24 atoms, 20 k-points, light settings) to 19 s (12 atoms, 160 k-points) on 16 vCPUs (Intel Xeon), summing to 36 s.", "r²SCAN relaxation (6 atoms, 60 k-points, spin-polarised, 8 steps): 9 s on 4 vCPUs (AMD EPYC).", "r²SCAN relaxation, 6 runs (spin-polarised): from 6 s (6 atoms, 324 k-points, 2 steps) to 24 s (12 atoms, 162 k-points, 2 steps) on 16 vCPUs, summing to 83 s.", "PBE0 single point, 2 runs (spin-polarised): 15 s (6 atoms, 54 k-points) and 29 s (12 atoms, 3×3×3 k-mesh) on 16 vCPUs (Intel Xeon).", "PBEsol+U single point, 4 runs (spin-polarised): from 3 s (6 atoms, 45 k-points) to 7 s (12 atoms, 3×3×3 k-mesh) on 4 vCPUs (AMD EPYC), summing to 19 s.", "PBEsol+U search for the lowest filling of the orbitals, 2 runs (spin-polarised, light settings): 2 s (6 atoms, 45 k-points) and 4 s (12 atoms, 3×3×3 k-mesh) on 4 vCPUs (AMD EPYC).", "PBE0 single point, 2 runs (spin-polarised): 78 s (6 atoms, 54 k-points) and 97 s (12 atoms, 3×3×3 k-mesh) on 16 vCPUs.", "PBE0 relaxation, 2 runs (spin-polarised, 7 steps): 1.7 min (6 atoms, 54 k-points) and 1.8 min (12 atoms, 3×3×3 k-mesh) on 16 vCPUs.", "r²SCAN single point with band energies, 2 runs (12 atoms, 160 k-points, spin-polarised): 16 s (bands at 52 k-points) and 22 s (bands at 40 k-points) on 16 vCPUs (Intel Xeon).", "PBE0 single point with band energies (12 atoms, 3×3×3 k-mesh, bands at 3 k-points, spin-polarised): 47 s on 16 vCPUs (Intel Xeon).", "Together these used 3.0 vCPU-hours."]}}